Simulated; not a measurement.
{"formula": "DyPdIn", "space_group": "P-62m", "property": "optical response and colour of a metal", "method": {"name": "r²SCAN", "program": "our DFT code", "known_error": "In our tests on 21 metals, its reflectance near 633 nm missed the measured one by 4 percentage points in the median, but by 19 to 28 in copper, TiN and AuAl₂, and in an earlier test by 38 in VN."}, "notes": ["The spectrum is that of independent particles, without local fields or spin–orbit coupling. The free electrons' damping isn't calculated, but taken as 0.1 eV. The transitions between bands are smeared by 0.1 eV, and their lifetimes, which would smooth peaks and dips, are left out.", "A reflectance is a flat surface's at normal incidence, and the colour is that of its mirror reflection in daylight. They and ε are means over polarisations. The film is free-standing and has that mean ε, and the sunlight is AM1.5G. The sphere is far smaller than the wavelength, and a value for a range is a mean over photon energy. The dip is the lowest clear local minimum from 390 to 750 nm, and its place is only rough.", "The lowest plasmon is taken as the first energy at which ε₁ rises through zero with an ε₂ under 2, or under 5 if that zero is sharp. The strongest peak of energy loss can lie far higher. Over 8 eV ε₁ often grazes zero, so the plasmon can be many eV wide, and another zero could have counted. Its energy hasn't been tested against measurement."], "caution": "The crystal's structure or ground state is in some doubt; see the notes after the results.", "structure": {"cell": {"a": 7.681, "c": 3.797}, "sites": [["Dy", "3f", 0.4079, 0, 0], ["Pd", "1a", 0, 0, 0], ["Pd", "2d", "1/3", "2/3", 0.5], ["In", "3g", 0.7403, 0, 0.5]], "relaxed_in": "r²SCAN", "starting_structure": "a calculated one from the Open Quantum Materials Database"}, "values": {"unscreened_plasma_energy_of_free_electrons_eV": 3.81, "least_unscreened_plasma_energy_over_polarisations_eV": 3.0, "polarisation_of_plasmon_and_onset": "along c", "lowest_plasmon_eV": 12.18, "interband_onset_eV": null, "reflectance_percent": {"450 nm": 50, "550 nm": 47, "633 nm": 49, "650 nm": 50}, "permittivity_at_633_nm": {"ε1": 0.71, "ε2": 15}, "dip_in_reflectance": {"wavelength_nm": 400, "reflectance_percent": 43}, "interband_ε2": {"0.5 eV": 33, "0.75 eV": 27, "1 eV": 28, "1.25 eV": 30, "1.5 eV": 18, "2 eV": 15, "3 eV": 11, "5 eV": 7.2}, "colour_CIELAB": {"L*": 75, "a*": -3, "b*": -1, "C*": 3}, "sunlight_absorbed_by_an_opaque_piece_percent": 45, "daylight_through_a_10_nm_film_percent": 27, "width_of_hyperbolic_range_eV": 0.0, "absorption_of_a_small_sphere_in_water_um2_per_um3": {"400 to 700 nm": 17, "700 to 1350 nm": 6.5}, "mean_interband_ε2_from_800_to_2500_nm": 27}, "ground_state": {"method": "r²SCAN", "program": "our DFT code", "energy_above_hull_meV_per_atom": 0, "magnetic_order_without_4f_moments": "none"}, "notes_on_the_results": {"notes": ["Our DFT code found the electrons' ground state again for the spectrum, with its own PAW datasets, at the structure that an earlier build had relaxed. The spectrum's ε₁ includes, at each photon energy, the part from the empty bands above those that are summed, and from the atoms' cores where their datasets allow that.", "The free electrons' plasma energy is 3.81 eV (3.0 across c and 5.1 along c). The plasmon is given for light polarised along c, where the crystal conducts best. That polarisation's ε₁ first rises through zero at 1.53 eV, but with an ε₂ of 15 that is too damped to count as a plasmon. The lowest zero that is sharp, or has little loss, is the plasmon at 12.18 eV.", "Up to 8 eV, the mean ε₂ of the transitions between bands has a local peak of 20 at 2.4 eV. For light polarised along c, the ε₂ of the transitions between bands is already over 1 at 0.3 eV, the lowest energy that is looked at, so no onset is given. A clear window, in which it stays under 1 just above the plasmon, is looked for only where the plasmon lies under 5 eV.", "At 633 nm, by axis, ε is 1.7 + 15i across c and −1.3 + 16i along c. Depending on the polarisation, it reflects 47% across c and 52% along c, a contrast of 5 points.", "The absorption of a small sphere of it in water has no strong, clear peak between 0.5 and 5 eV, but rises to 77 μm² per μm³ by 5 eV. The sphere's plasmon needs ε₁ near −3.5 and a small ε₂.", "From 1.54 eV to 2.15 eV, ε₁ is negative for one polarisation and positive for another, and that is the widest of several such stretches. But to count as hyperbolic it has to be larger in size than ε₂ in both, and no such range is 0.05 eV wide. Within that stretch it comes nearest at 1.59 eV, where ε is −1.9 + 18i across c and 1.4 + 15i along c.", "The 4f electrons of Dy are held in the core, so their absorption is missing.", "The remaining notes are on the crystal's structure and ground state.", "Learned potentials relaxed some other structures of this formula and put them higher, and DFT didn't calculate them, so one may still be lower.", "Dy is calculated as trivalent, with its 4f electrons held in the core, so their moment and levels are left out. For the structure and ground state, its PAW file is pslibrary's, regenerated with an added f projector that was set by agreement with VASP."]}, "run_times": {"this_property": ["Our DFT code, r²SCAN single point with independent-particle optics (9 atoms, 432 k-points, 89 empty bands, k·p interpolation between the k-points): 31 s on 16 vCPUs (Intel Xeon)."]}}